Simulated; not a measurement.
{"reaction": "[Zn(H₂O)₆]²⁺ + C₆H₄O₂²⁻ ⇌ [Zn(C₆H₄O₂)(H₂O)₄] + 2 H₂O", "what": "Binding of C₆H₄O₂²⁻, to give Zn(II) with 1 × catecholate, at a net charge of 0", "ligand": {"name": "catecholate", "as_a_neutral_molecule": "C₆H₆O₂", "SMILES_without_its_movable_protons,_and_with_its_donors_numbered": "[O-:1]c1ccccc1[O-:2]"}, "about": "An equilibrium in water at 25 °C and infinite dilution, of the sort that decides what wet etches, cleans and polishes dissolve and keep in solution. A complex here has one central atom, and is given in its lowest form found, with whatever number of bound waters that has. Ions and ligands are crossed to fill series, so many of these species would really precipitate, polymerise or react further, or form too slowly to be seen, and none of that is considered.", "series": ["Binding of C₆H₄O₂²⁻, to give M(II) with 1 × catecholate, at a net charge of 0", "Binding of L, with a charge of −2, to give Zn(II) with 1 × L, at a net charge of 0", "Binding of C₆H₄O₂²⁻, to give Zn(II) with n × catecholate, at a net charge of +2 − 2n"], "method": {"solvent": "There are two models of the water, both inside a continuum. The fuller one gives each solute 12 explicit outer waters, beyond any that are bound to its centre. The other has no outer waters. The continuum has no hydrogen bonds, and hydrates small or highly charged ions too weakly, so without outer waters a reaction that neutralises charge is often too favourable by many powers of ten.", "structures": "The learned potential OrbMol-v2, with a cheap continuum and corrections from DFT, searched the number of bound waters, the donors, the protons' places, the shape and the conformation. The lowest forms were then relaxed in B3LYP-D4 by PySCF, in C-PCM water with SMD's radii, with def2-SVP on H to F, def2-TZVP on heavier atoms (less the main groups' f functions), and diffuse functions on N, chalcogens and halogens. They were ranked by their free energy in ωB97M-V, the main method, less 8 kJ/mol for each bound water, which is our estimate of its gain from outer waters. The lowest was given outer waters, as were any close second and any likely form with one or two more bound waters, which may last only among outer ones. The lowest of those was then taken, by that method and the potential's vibrations, or by DFT's own where those were in doubt. It's used in every method. The model with no outer waters uses the form from which that cluster was begun, which needn't be its own lowest. Except under its clusters, a species is described below as it is with no outer waters.", "outer_waters": "The learned potential searched about 250 arrangements of the outer waters on that form, and B3LYP-D4 relaxed the whole of the likeliest cluster in which the solute keeps its protons and ligands. Its vibrations are from one-sided differences of DFT's forces, less the potential's estimate of their anharmonic error. A solute X has the chemical potential of X(H₂O)₁₂, less that of (H₂O)₁₂ at a twelfth of the liquid's concentration. One minimum so stands for the liquid's many arrangements. Bound waters may come off as it relaxes, which leaves more than 12 outer ones, and those further ones are subtracted at water's own chemical potential. The solute's conformation isn't searched again among the waters, so it may keep an inner hydrogen bond that they would really open. A free ligand, or an ion with only water's ligands, usually has the mean of two or three independent searches. Any CCSD(T) value with outer waters is ωB97M-V's, plus what CCSD(T) changes in the reaction without them, in which each proton is for this counted as H₃O⁺ less H₂O. There is none if a species has another form among the waters.", "free_energies": "All methods share the terms for nuclear motion: a rigid rotor with B3LYP-D4's unscaled harmonic vibrations, from differences of its forces, with Grimme's free-rotor entropy for modes under about 100 cm⁻¹. Small imaginary wavenumbers, which waters' nearly free turns often give, count as real. The terms include the spin's multiplicity and the symmetry number, which for a complex and its clusters is that of its donors on the nearest ideal polyhedron, halved if it's chiral and its ligand isn't. A linear complex has the whole molecule's, if that is larger. Other forms, conformers and orbital degeneracy aren't counted. Solutes are at 1 mol/L, and water is the pure liquid.", "energies": "Final energies are single points by PySCF, in the def2-TZVPD basis with density fitting, in SMD's continuum of water at 25 °C, with SMD18's radii for Br and I and at least 2 Å for each metal. Elements past Kr have def2's scalar-relativistic core potentials, and there is no other relativity, no spin–orbit coupling and no counterpoise correction. The second continuum is C-PCM, with 1.2 times the van der Waals radii (1.32 Å for H, and at least 2.4 Å for metals) and no surface tensions. The values in a vacuum are on the same structures. There most ions with two or more negative charges don't bind their last electrons, which only the basis holds in. CCSD(T) is a composite estimate of its basis limit in a vacuum, with ωB97M-V's solvation energy added: Hartree–Fock in quadruple zeta, MP2's correlation extrapolated from triple and quadruple zeta (both by PySCF), and Psi4's DLPNO-CCSD(T) less its local MP2 in triple zeta, with its normal cut-offs, but for a tight one on pairs and looser ones on triples. The bases are jun-cc-pV(n+d)Z for H, B to F and Al to Cl, cc-pwCVnZ for the d block, and aug-cc-pwCVnZ less its highest diffuse shell for the heavier p block, with core potentials from Cu on. The d block's outer cores and the heavier p block's d shells are correlated, and other cores are frozen. On 14 small reactions of ours, the local approximation was 0.014 eV (0.6% of their mean size) from canonical CCSD(T) on average, and at most 0.04 eV (3%), and bound every complex a little too weakly.", "water": "With outer waters, a water molecule's chemical potential is the step from (H₂O)₁₂ to (H₂O)₁₃, by the means of about 16 searches of each. Without them, it's that of one molecule in the continuum, at 55.34 mol/L.", "properties": "Charges, spins and Wiberg's bond orders are of ωB97M-V's orbitals in SMD, in intrinsic atomic orbitals that are built on the free atoms' Hartree–Fock orbitals. The frontier levels are that calculation's too, where the lowest empty one is often a diffuse state, and the dipole is about the centre of mass.", "tests": "Of 464 species that were searched again with twice the starts, 13 came out over 14 kJ/mol lower with outer waters, which is 2.5 powers of ten in a constant, and 13 as much higher. The largest fall was 25 kJ/mol. Of 925 searches of outer waters on ions that had several, 1 ended over 25 kJ/mol above their middle one, or the lower of two. Such a stray is left out, but wouldn't be noticed in a complex with a ligand, which nearly always has only one. In 189 reactions with no outer waters, ωB97M-V/def2-QZVPPD was 2.9 kJ/mol from the main method on average (4.2% of their free energies' mean size). In 189 reactions with no outer waters, ωB97M-V by Psi4 was 0.9 kJ/mol from the main method on average (1.3% of their free energies' mean size).", "runs": "The runs below include those on rival forms, whose warnings needn't apply to the forms that are used."}, "results": [{"model": "with 12 outer waters", "equation": "[Zn(H₂O)₆]²⁺ + C₆H₄O₂²⁻ ⇌ [Zn(C₆H₄O₂)(H₂O)₄] + 2 H₂O", "known_error": "Against 553 binding constants that were measured, or follow from measured constants, ωB97M-V's values with 12 outer waters were 2.5 powers of ten off on average (50% of their mean size), with a mean error of +1.8. The other methods' average misses were: PBE0-D3(BJ) 3.3, r²SCAN-D4 2.9, CCSD(T) 2.5 (on 131). Between like-charged cases that differ only in the ion or the ligand, the 2741 changes were off by 67% of their measured mean size, and 92% of the 1754 of a power of ten or more had the right sign. Within one oxidation state, the 2708 changes were off by 67% of their measured mean size, and 92% of the 1736 of a power of ten or more had the right sign. The check of ωB97M-V, whose marks were 2 powers of ten, 50% and 85%, was missed. For the 172 with a ligand that we class, like this one, as binding by two donors, the mean error was +2.3, with a standard deviation of 1.8. For the 77 with this case's charges, the mean error was +2.1, with a standard deviation of 2.1. For the 45 with this ion, the mean error was +2.7, with a standard deviation of 2.1. For the 9 with this ligand, the mean error was +2.7, with a standard deviation of 2.2.", "scatter": "Independent searches of one solute's outer waters scatter by about 6 kJ/mol, which here is a standard deviation of about 1.3 in the value.", "log₁₀ K of binding": {"ωB97M-V": 13.0, "PBE0-D3(BJ)": 12.6, "r²SCAN-D4": 11.6, "CCSD(T)": 13.7}, "agreement": "The 4 methods agree in sign, and span 2.1, or 16% of ωB97M-V's value. They share the structures and the model of the water, whose errors aren't in that spread."}, {"model": "with no outer waters", "equation": "[Zn(H₂O)₆]²⁺ + C₆H₄O₂²⁻ ⇌ [Zn(C₆H₄O₂)(H₂O)₄] + 2 H₂O", "known_error": "Against 553 binding constants that were measured, or follow from measured constants, ωB97M-V's values with no outer waters were 9.3 powers of ten off on average (185% of their mean size), with a mean error of +9.3. The other methods' average misses were: PBE0-D3(BJ) 10.0, r²SCAN-D4 10.1, LC-ωPBE-D3(BJ) 10.4, CCSD(T) 9.1 (on 188). Between like-charged cases that differ only in the ion or the ligand, the 2741 changes were off by 121% of their measured mean size, and 93% of the 1754 of a power of ten or more had the right sign. Within one oxidation state, the 2708 changes were off by 120% of their measured mean size, and 93% of the 1736 of a power of ten or more had the right sign. The check of ωB97M-V, whose marks were 2 powers of ten, 50% and 85%, was missed. For the 172 with a ligand that we class, like this one, as binding by two donors, the mean error was +9.8, with a standard deviation of 4.6. For the 77 with this case's charges, the mean error was +10.2, with a standard deviation of 3.4. For the 45 with this ion, the mean error was +8.0, with a standard deviation of 5.3. For the 9 with this ligand, the mean error was +15.7, with a standard deviation of 6.3.", "log₁₀ K of binding": {"ωB97M-V": 24.1, "PBE0-D3(BJ)": 23.8, "r²SCAN-D4": 23.7, "LC-ωPBE-D3(BJ)": 24.8, "CCSD(T)": 24.8}, "agreement": "The 5 methods agree in sign, and span 1.1, or 5% of ωB97M-V's value. They share the structures and the model of the water, whose errors aren't in that spread.", "in_another_continuum": {"ωB97M-V in C-PCM": 32.9}}], "free_energy's_parts_kJ_per_mol": {"ωB97M-V energy in a vacuum": -1688.9, "ωB97M-V SMD solvation": 1561.6, "B3LYP-D4 nuclear motion, with spin and symmetry": -10.5, "total with no outer waters": -137.8, "ωB97M-V change to the model with outer waters": 63.4, "total with 12 outer waters": -74.4}, "species": [{"species": "[Zn(H₂O)₆]²⁺", "spin": "singlet", "coordination_number": 6, "shape": "octahedral", "bonds_to_the_centre": [{"donor": "H₂O", "B3LYP-D4_lengths_Å": [2.12, 2.12, 2.121, 2.125, 2.128, 2.128], "ωB97M-V_bond_orders": [0.11, 0.11, 0.11, 0.11, 0.11, 0.11]}], "ωB97M-V_charges_e": {"Zn": 1.58, "H₂O, on average": 0.07}, "most_positive_proton": {"on": "O", "ωB97M-V_charge_e": 0.436, "B3LYP-D4_bond_length_Å": 0.971}, "ωB97M-V_levels_eV": {"highest filled": -12.048, "lowest empty": 0.319}, "ωB97M-V_dipole_D": 6.14, "ωB97M-V_SMD_solvation_energy_kJ_per_mol": -912.2, "CCSD_T1_diagnostic": 0.0096, "B3LYP-D4_zero_point_energy_kJ_per_mol": 382.4, "B3LYP-D4_symmetric_stretch_of_the_bonds_to_the_centre_cm⁻¹": 347, "symmetry_number": 24, "searched": {"relaxations by the learned potential": 264, "constitutions ranked by DFT": 9, "forms that DFT began to relax": 6}, "other_forms": [{"form": "[Zn(H₂O)₅]²⁺", "spin": "singlet", "shape": "trigonal bipyramidal", "donors": {"H₂O": 5}, "free_energy_above_it_with_no_outer_waters_kJ_per_mol": {"ωB97M-V": 15.4, "PBE0-D3(BJ)": 12.4, "r²SCAN-D4": 18.5, "LC-ωPBE-D3(BJ)": 10.0}}], "its_clusters_with_outer_waters": [{"hydrogen_bonds_given_to_the_outer_waters": 12, "hydrogen_bonds_taken_from_them": 5, "ωB97M-V_charge_on_them_e": 0.56, "B3LYP-D4_bonds_to_the_centre_Å": {"H₂O": [2.102, 2.126, 2.15, 2.161, 2.169, 2.171]}, "ωB97M-V_chemical_potential_less_that_with_no_outer_waters_kJ_per_mol": -14.2}, {"hydrogen_bonds_given_to_the_outer_waters": 12, "hydrogen_bonds_taken_from_them": 5, "ωB97M-V_charge_on_them_e": 0.54, "B3LYP-D4_bonds_to_the_centre_Å": {"H₂O": [2.125, 2.137, 2.139, 2.141, 2.162, 2.184]}, "ωB97M-V_chemical_potential_less_that_with_no_outer_waters_kJ_per_mol": -15.3}, {"hydrogen_bonds_given_to_the_outer_waters": 11, "hydrogen_bonds_taken_from_them": 4, "ωB97M-V_charge_on_them_e": 0.56, "B3LYP-D4_bonds_to_the_centre_Å": {"H₂O": [2.119, 2.123, 2.126, 2.138, 2.162, 2.198]}, "ωB97M-V_chemical_potential_less_that_with_no_outer_waters_kJ_per_mol": -17.9}]}, {"species": "C₆H₄O₂²⁻", "spin": "singlet", "ωB97M-V_most_negative_donor's_charge_e": -0.92, "ωB97M-V_levels_eV": {"highest filled": -6.271, "lowest empty": 1.374}, "ωB97M-V_dipole_D": 12.17, "ωB97M-V_SMD_solvation_energy_kJ_per_mol": -926.7, "CCSD_T1_diagnostic": 0.017, "B3LYP-D4_zero_point_energy_kJ_per_mol": 218.0, "symmetry_number": 2, "searched": {"relaxations by the learned potential": 132, "constitutions ranked by DFT": 1, "forms that DFT began to relax": 3}, "its_clusters_with_outer_waters": [{"hydrogen_bonds_given_to_the_outer_waters": 0, "hydrogen_bonds_taken_from_them": 6, "ωB97M-V_charge_on_them_e": -0.68, "ωB97M-V_chemical_potential_less_that_with_no_outer_waters_kJ_per_mol": -67.7}, {"hydrogen_bonds_given_to_the_outer_waters": 0, "hydrogen_bonds_taken_from_them": 6, "ωB97M-V_charge_on_them_e": -0.68, "ωB97M-V_chemical_potential_less_that_with_no_outer_waters_kJ_per_mol": -67.4}, {"hydrogen_bonds_given_to_the_outer_waters": 0, "hydrogen_bonds_taken_from_them": 6, "ωB97M-V_charge_on_them_e": -0.65, "ωB97M-V_chemical_potential_less_that_with_no_outer_waters_kJ_per_mol": -65.4}]}, {"species": "[Zn(C₆H₄O₂)(H₂O)₄]", "spin": "singlet", "coordination_number": 6, "shape": "octahedral", "opposite_each_other": ["H₂O and H₂O", "H₂O and phenolic O of C₆H₄O₂", "H₂O and phenolic O of C₆H₄O₂"], "bonds_to_the_centre": [{"donor": "phenolic O of C₆H₄O₂", "B3LYP-D4_lengths_Å": [2.013, 2.015], "ωB97M-V_bond_orders": [0.16, 0.16]}, {"donor": "H₂O", "B3LYP-D4_lengths_Å": [2.167, 2.175, 2.236, 2.252], "ωB97M-V_bond_orders": [0.1, 0.1, 0.08, 0.08]}], "ωB97M-V_charges_e": {"Zn": 1.55, "C₆H₄O₂": -1.77, "H₂O, on average": 0.05}, "most_positive_proton": {"on": "O", "ωB97M-V_charge_e": 0.431, "B3LYP-D4_bond_length_Å": 0.971}, "ωB97M-V_levels_eV": {"highest filled": -7.016, "lowest empty": 0.505}, "ωB97M-V_dipole_D": 16.01, "ωB97M-V_SMD_solvation_energy_kJ_per_mol": -215.7, "CCSD_T1_diagnostic": 0.0122, "B3LYP-D4_zero_point_energy_kJ_per_mol": 478.4, "symmetry_number": 2, "searched": {"relaxations by the learned potential": 528, "constitutions ranked by DFT": 54, "forms that DFT began to relax": 15}, "other_forms": [{"form": "[Zn(C₆H₄O₂)(H₂O)₃]", "spin": "singlet", "shape": "trigonal bipyramidal", "donors": {"phenolic O of C₆H₄O₂": 2, "H₂O": 3}, "free_energy_above_it_with_no_outer_waters_kJ_per_mol": {"ωB97M-V": -5.1, "PBE0-D3(BJ)": -8.6, "r²SCAN-D4": -2.6, "LC-ωPBE-D3(BJ)": -11.0}}, {"form": "[Zn(C₆H₅O₂)(OH)(H₂O)₂]", "spin": "singlet", "shape": "trigonal bipyramidal", "donors": {"phenolic OH of C₆H₅O₂": 1, "phenolic O of C₆H₅O₂": 1, "OH": 1, "H₂O": 2}, "the_ligands'_movable_protons_are_on": {"phenolic O, bound to the centre": 1}, "free_energy_above_it_with_no_outer_waters_kJ_per_mol": {"ωB97M-V": 4.1, "PBE0-D3(BJ)": 3.2, "r²SCAN-D4": 11.8, "LC-ωPBE-D3(BJ)": -3.4}}], "B3LYP-D4_harmonic_wavenumbers_cm⁻¹": "54i 27 48 66 74 81 93 106 121 124 129 133 136 183 199 205 230 238 273 302 312 381 399 415 426 471 478 493 510 520 540 550 586 610 616 749 758 790 860 872 927 970 1043 1104 1139 1228 1277 1288 1349 1467 1511 1576 1579 1581 1582 1604 1614 3150 3154 3166 3180 3752 3753 3754 3755 3828 3829 3830 3832", "B3LYP-D4_atoms_Å": "Zn 0.000 0.000 0.000; O 1.074 -1.685 -0.247; C 0.997 -2.064 -1.527; C 1.621 -3.225 -2.012; C 1.523 -3.600 -3.363; C 0.791 -2.810 -4.252; C 0.157 -1.644 -3.789; C 0.240 -1.249 -2.444; O -0.354 -0.144 -1.979; H 2.193 -3.838 -1.308; H 2.021 -4.510 -3.711; H 0.707 -3.092 -5.305; H -0.420 -1.018 -4.478; O -1.930 -1.009 0.574; O -1.158 1.813 0.320; O 0.365 0.027 2.135; O 1.734 1.398 -0.193; H -1.769 -1.761 1.166; H -2.324 -1.402 -0.221; H -1.077 2.445 -0.413; H -2.108 1.620 0.382; H 1.245 -0.315 2.362; H 0.328 0.911 2.534; H 1.936 1.548 -1.131; H 1.577 2.284 0.172", "forms_compared_with_outer_waters": {"about": "Each is from its own search, and as DFT left it. Their free energies are by ωB97M-V and the learned potential's vibrations, and are unsure by about 10 kJ/mol. ", "forms": [{"form": "[Zn(C₆H₄O₂)(H₂O)₄]", "spin": "singlet", "shape": "octahedral", "donors": {"phenolic O of C₆H₄O₂": 2, "H₂O": 4}, "free_energy_kJ_per_mol": 0}, {"form": "[Zn(C₆H₄O₂)(H₂O)₃]", "spin": "singlet", "shape": "trigonal bipyramidal", "donors": {"phenolic O of C₆H₄O₂": 2, "H₂O": 3}, "free_energy_kJ_per_mol": 6}]}, "its_clusters_with_outer_waters": [{"hydrogen_bonds_given_to_the_outer_waters": 7, "hydrogen_bonds_taken_from_them": 6, "ωB97M-V_charge_on_them_e": -0.04, "B3LYP-D4_bonds_to_the_centre_Å": {"phenolic O of C₆H₄O₂": [2.053, 2.058], "H₂O": [2.145, 2.159, 2.198, 2.236]}, "ωB97M-V_chemical_potential_less_that_with_no_outer_waters_kJ_per_mol": -37.2}], "the_first_cluster's_B3LYP-D4_atoms_Å": "Zn 0.000 0.000 0.000; O 0.823 -1.886 -0.034; C 0.689 -2.430 -1.256; C 1.227 -3.682 -1.587; C 1.046 -4.229 -2.867; C 0.320 -3.523 -3.830; C -0.224 -2.268 -3.515; C -0.048 -1.707 -2.243; O -0.559 -0.505 -1.909; H 1.789 -4.226 -0.823; H 1.474 -5.207 -3.104; H 0.172 -3.943 -4.829; H -0.796 -1.708 -4.260; O -1.935 -0.680 0.889; O -0.828 1.994 -0.009; O 0.637 0.195 2.039; O 1.836 0.954 -0.742; H -1.822 -0.945 1.815; H -2.318 -1.467 0.415; H -0.462 2.510 -0.772; H -1.809 1.984 -0.094; H 1.509 -0.249 2.100; H 0.774 1.148 2.256; H 2.551 1.104 -0.077; H 1.645 1.817 -1.160; O -2.917 1.134 -4.662; H -3.441 1.944 -4.574; H -3.119 0.606 -3.849; O -0.088 -3.492 1.871; H -0.881 -3.083 2.246; H 0.215 -2.866 1.149; O -0.254 1.281 -3.840; H -1.161 1.344 -4.219; H -0.349 0.597 -3.112; O 0.542 3.091 -2.047; H 0.594 4.014 -2.334; H 0.234 2.557 -2.830; O -3.158 -0.355 -2.355; H -3.468 0.274 -1.672; H -2.165 -0.389 -2.208; O 2.133 -3.406 3.466; H 1.908 -3.033 4.332; H 1.271 -3.468 2.980; O -3.486 1.338 -0.090; H -3.131 0.602 0.461; H -4.218 1.726 0.412; O 0.601 2.921 2.179; H -0.026 2.774 1.435; H 0.067 3.303 2.892; O 3.843 1.044 1.125; H 3.605 0.132 1.418; H 3.627 1.614 1.878; O -3.037 -2.583 -0.672; H -3.235 -1.905 -1.359; H -3.903 -2.898 -0.370; O 2.900 -1.476 1.598; H 2.770 -2.133 2.319; H 2.234 -1.727 0.902; O 1.539 0.164 -5.606; H 0.891 0.583 -4.988; H 1.991 0.909 -6.028"}], "run_times": ["a search by a learned potential (OrbMol-v2, with a cheap continuum), with single points by B3LYP-D4 in C-PCM water in PySCF, 4 runs (3 to 28 atoms): 18 to 684 s each on 8 vCPUs (AMD EPYC).", "relaxation of the likeliest forms by B3LYP-D4 in C-PCM water, in PySCF, 5 runs (19 to 28 atoms): 301 to 1,030 s each on 8 vCPUs (AMD EPYC, Intel Xeon).", "a search by a learned potential (OrbMol-v2, with a cheap continuum), with single points and forces by B3LYP-D4 in C-PCM water in PySCF, 3 runs (19 to 28 atoms): 164 to 1,081 s each on 8 vCPUs (AMD EPYC).", "relaxation of the likeliest forms by B3LYP-D4 in C-PCM water, in PySCF, 2 runs (3 to 12 atoms): 17 to 85 s each on 4 vCPUs (AMD EPYC).", "vibrations by B3LYP-D4 in C-PCM water, in PySCF, 2 runs (3 to 12 atoms): 5 to 221 s each on 4 vCPUs (AMD EPYC).", "def2-TZVPD single points in PySCF, in four functionals in SMD water, and in ωB97M-V also in C-PCM and a vacuum, 13 runs (3 to 25 atoms): 11 to 1,604 s each on 4 vCPUs (AMD EPYC, Intel Xeon).", "vibrations by B3LYP-D4 in C-PCM water, in PySCF, 6 runs (16 to 25 atoms): 155 to 818 s each on 16 vCPUs (AMD EPYC, Intel Xeon).", "a search of outer waters by a learned potential (OrbMol-v2, with a cheap continuum), 8 runs (48 to 61 atoms): 764 to 1,309 s each on 32 vCPUs (AMD EPYC, Intel Xeon).", "relaxation with outer waters by B3LYP-D4 in C-PCM water, in PySCF, 8 runs (48 to 61 atoms): 545 to 1,096 s each on 16 vCPUs (AMD EPYC, Intel Xeon).", "vibrations with outer waters by B3LYP-D4 in C-PCM water, in PySCF, 15 runs (48 to 61 atoms): 985 to 2,709 s each on 32 vCPUs (AMD EPYC, Intel Xeon).", "def2-TZVPD single points in PySCF, in three functionals in SMD water, 6 runs (48 to 55 atoms): 778 to 1,275 s each on 16 vCPUs (AMD EPYC, Intel Xeon).", "def2-TZVPD single points in PySCF, in four functionals in SMD water, and in ωB97M-V also in C-PCM and a vacuum (28 atoms): 670 s on 8 vCPUs (AMD EPYC).", "def2-TZVPD single points in PySCF, in three functionals in SMD water, 2 runs (58 to 61 atoms): 1,072 to 1,076 s each on 32 vCPUs (Intel Xeon)."]}